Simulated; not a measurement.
{"formula": "NdPO4", "space_group": "P2_1/c", "property": "relaxed structure and ground state", "method": {"name": "vdW-DF-cx", "program": "VASP 6.6.1", "in_general": "The crystal is relaxed with density functional theory in VASP, a plane-wave PAW code, using vdW-DF-cx, a nonlocal van der Waals functional, with spin. DFT starts from a learned potential's guess (PET-MAD or PET-OMat) where that lies near the starting structure, and from the starting structure too where the guess goes far. A few collinear magnetic orders are tried wherever a moment survives, and the relaxation keeps the starting symmetry unless such an order lowers it. All this is at 0 K, for perfectly ordered crystals, without zero-point energy, spin–orbit coupling or a Hubbard U. VASP gives the energies, forces and stresses, and our own optimiser moves the atoms and the cell, with the stress corrected for the finite cutoff.", "caveats": ["Holding 4f in the core can leave false steps in formation energy against La and Lu, which keep it in the valence. We haven't measured them in vdW-DF-cx. A frozen 4f shell overstates the lanthanides' contraction. In our r²SCAN tests against measured cells, insulators' volumes were typically 2% too large with Pr or Nd and 1 to 2% too small with Dy to Tm, against 0.5% too large with Y, La or Lu.", "Our PAW files hold the 4f electrons of Nd in the core, as those of a trivalent ion, so its 4f moments and levels are left out unless a method treats that shell by name."]}, "notes": ["Nd is calculated as trivalent, with its 4f electrons held in the core, so their moment and levels are left out.", "Holding 4f in the core can leave false steps in formation energy against La and Lu, which keep it in the valence. We haven't measured them in vdW-DF-cx. A frozen 4f shell overstates the lanthanides' contraction. In our r²SCAN tests against measured cells, insulators' volumes were typically 2% too large with Pr or Nd and 1 to 2% too small with Dy to Tm, against 0.5% too large with Y, La or Lu."], "structure": {"cell": {"a": 6.392, "b": 6.963, "c": 8.133, "beta": 126.26}, "sites": [["Nd", "4e", 0.1807, 0.1576, 0.2816], ["P", "4e", 0.3108, 0.6629, 0.1969], ["O", "4e", 0.1162, 0.6657, 0.6179], ["O", "4e", 0.1921, 0.5042, 0.2516], ["O", "4e", 0.3363, 0.6063, 0.025], ["O", "4e", 0.4086, 0.2131, 0.1237]], "relaxed_in": "vdW-DF-cx", "starting_structure": "a measured one from the Crystallography Open Database", "before_relaxation": {"space_group": "P2_1/c", "cell": {"a": 6.405, "b": 6.95, "c": 8.123, "beta": 126.33}, "sites": [["Nd", "4e", 0.1823, 0.1581, 0.2818], ["P", "4e", 0.309, 0.6626, 0.1963], ["O", "4e", 0.1172, 0.6669, 0.6185], ["O", "4e", 0.1928, 0.5046, 0.2498], ["O", "4e", 0.3326, 0.604, 0.0253], ["O", "4e", 0.4122, 0.2153, 0.1249]]}}, "values": {"volume_Å3_per_atom": 12.16, "density_g_per_cm3": 5.44, "formation_energy_eV_per_atom": -3.097, "band_gap_eV": 5.81, "least_direct_gap_eV": 5.89, "magnetic_order_without_4f_moments": "none"}, "measured": ["Measured at an unlisted temperature: a = 6.405 Å, b = 6.950 Å, c = 8.123 Å and β = 126.33° (Ni et al., American Mineralogist 80, 21, 1995; COD 9001650). The relaxed volume is 0.2% larger. In the measured cell, the relaxed fractional coordinates put every atom within 0.03 Å of its measured place."], "notes_on_the_results": {"notes": ["Relaxed NdPO₄: space group P2_1/c, 24 atoms in the primitive cell, 12.16 Å³ per atom, 5.44 g/cm³", "Neighbours: Nd has 9 O at 2.43 to 2.76 Å [1 more O at 3.18 Å]. P has 4 O (1 at 1.54, 2 at 1.55 and 1 at 1.56 Å). O1 has 1 P at 1.56 Å and 3 Nd (1 at 2.52, 1 at 2.62 and 1 at 2.76 Å). O2 has 1 P at 1.55 Å and 2 Nd at 2.43 and 2.48 Å. O3 has 1 P at 1.55 Å and 2 Nd at 2.44 and 2.53 Å. O4 has 1 P at 1.54 Å and 2 Nd at 2.43 and 2.48 Å.", "Formation energy: −3.097 eV per atom, from double hcp Nd (space group P6_3/mmc), black P (space group Cmce; measured enthalpies start from red P or else from white P, which lies higher) and O₂ molecules.", "Magnetism: no moments survive from a start with parallel spins. Nd's 4f moment is left out, since its 4f electrons are held in the core.", "Band gap (vdW-DF-cx): 5.81 eV, indirect, from the zone-boundary point k = (0.5, 0, 0) to Γ. The least direct gap is 5.89 eV, at Γ. Here k is in the reciprocal axes of the conventional cell."]}, "run_times": {"this_calculation": ["The learned potential PET-OMat, first guess at the structure, which DFT may not use (24 atoms): 10 s on 4 vCPUs (Intel Xeon).", "VASP, vdW-DF-cx single point, 2 runs (24 atoms): 57 s (3×3×3 k-mesh, spin-polarised, light settings) and 76 s (72 k-points) on 32 vCPUs (AMD EPYC).", "The learned potential PET-OMat, finite-difference Hessian to precondition DFT's relaxation (24 atoms): 15 s on 4 vCPUs (AMD EPYC).", "VASP, vdW-DF-cx relaxation (24 atoms, 3×3×3 k-mesh, 3 steps): 3.1 min on 32 vCPUs (AMD EPYC).", "VASP, vdW-DF-cx single point with band energies (24 atoms, 36 k-points, bands at 108 k-points): 3.4 min on 32 vCPUs (Intel Xeon).", "Together these used 4.7 vCPU-hours."]}}